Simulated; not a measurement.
{"fragment": "CH3CCH", "formula": "C3H4", "face": "Mo(321)", "about": "Part of a network of reactions for the thermal atomic layer deposition of Mo on itself. The slab was cut from the crystal at rev-vdW-DF2's lattice (a = 3.149 Å), and is 8.2 Å thick, with its lowest 45% of atoms held. It has narrow (110) terraces, between close-packed steps. In rev-vdW-DF2's tests of this slab with Cl, CO and an adatom, a finer k-mesh than the energies' moved an energy of adsorption by up to 0.02 eV (0.9%), a wider cell (where the site was the same) by 0.010 eV (0.5%), and more held layers by 0.007 eV (0.4%), where the percentages are of those energies' mean size.", "method": "Plane-wave PAW DFT. rev-vdW-DF2 made the structures and vibrations, from starts that learned potentials proposed, and r²SCAN+rVV10, optB88-vdW and RPBE are single points on those structures. optB88-vdW is close kin to rev-vdW-DF2, so their agreement shows little, and RPBE has no dispersion, so it binds large fragments too weakly. A star marks what is adsorbed. Each fragment is alone in its cell on a clean face, where a film that grows is crowded and rough. Energies are electronic, with no zero-point energy unless they say so. The slab is Mo66, with its lowest 30 atoms held, in a cell of 1.11 nm² by 25 Å, with a dipole correction. Its k-mesh is 2×2 shifted for structures and 3×3 for energies, which are extrapolated from a Gaussian smearing of 0.2 eV. Each energy had a search for lower electronic states. rev-vdW-DF2's also tested for a magnet, and the other methods have spin only where it found one. Free molecules and solids were relaxed in rev-vdW-DF2 too, in cells and meshes of their own, and each method has one cutoff for them and the slab. Atoms count as bonded within 1.22 times the sum of their covalent radii plus 0.1 Å, and hollows of different stacking aren't told apart. Wavenumbers are with the slab held still, so by the reduced mass the stretch of a bond to one of its atoms is too low, by up to about half where that atom is much the lighter.", "search": "The learned potential PET-MAD relaxed 112 starts, which were made by docking it at random sites. It then tried 64 changes to the lowest. Another learned potential relaxed 144 more starts. DFT relaxed 5 of the proposed structures.", "known_errors": ["Against 9 binding energies of H, O and small molecules on Ru, Rh and Ir, derived from measurements, the mean absolute error was 0.33 eV (29% of the mean size) in rev-vdW-DF2, 0.49 (43%) in r²SCAN+rVV10, 0.33 (29%) in optB88-vdW and 0.29 (25%) in RPBE. In rev-vdW-DF2, all of them were too strong. RPBE's error is mostly that of NH₃ and two alkanes, which it binds too weakly or not at all. In rev-vdW-DF2, 7 differences between them of over 0.2 eV (0.61 on average) were 25% off, and 100% had the right sign. So rev-vdW-DF2 missed our pass mark (0.2 eV and 25%, with differences under 50% off and 85% right in sign). Trends between faces are barely tested. No measured case had a halogen, a precursor or a large ligand, or was on Mo or a compound.", "A random 75 early fragments were searched again, about three times as hard and from another seed. In rev-vdW-DF2 that found a state over 0.1 eV lower (3% of a mean formation energy) in 6 of them, by at most 0.8 eV. The larger ones among them had had about 50 to 65 starts on PET-MAD, where later ones have 112."], "adsorption_energy_eV": {"reaction": "CH3CCH(g) → CH3CCH*", "rev-vdW-DF2": -3.73, "r²SCAN+rVV10": -4.06, "optB88-vdW": -3.59, "RPBE": -2.83, "range": "1.23 eV, 35% of their mean size (0.47 eV without RPBE)", "signs": "agree"}, "formation_energy_eV": {"reaction": "3 CH4(g) → CH3CCH* + 4 H2(g)", "rev-vdW-DF2": 1.1, "r²SCAN+rVV10": 1.24, "optB88-vdW": 1.18, "RPBE": 2.14, "range": "1.04 eV, 73% of their mean size (0.14 eV without RPBE)", "signs": "agree"}, "desorption": {"about": "Whole, by detailed balance with an ideal gas, assuming that every collision sticks with no barrier, on 15 sites a nm². It may react sooner. The adsorbate's atoms vibrate harmonically on a rigid slab, with imaginary modes and those under 50 cm⁻¹ raised to that, which understates the entropy of what is loosely bound.", "°C": [200, 300, 400], "rev-vdW-DF2_zero_point_change_on_adsorbing_eV": 0.03, "free_energy_of_adsorption_at_10_Pa_eV": {"rev-vdW-DF2": [-2.44, -2.17, -1.9], "r²SCAN+rVV10": [-2.77, -2.5, -2.24], "optB88-vdW": [-2.29, -2.03, -1.76], "RPBE": [-1.53, -1.26, -1.0]}, "log10_rate_constant_per_s": {"rev-vdW-DF2": [-21.9, -15.0, -10.2], "r²SCAN+rVV10": [-25.4, -17.9, -12.7], "optB88-vdW": [-20.3, -13.8, -9.2], "RPBE": [-12.2, -7.1, -3.5], "range": [13.2, 10.8, 9.2], "range_without_RPBE": [5.1, 4.1, 3.5]}}, "in_rev-vdW-DF2": {"bonded": "C to 3 Mo (×2)", "bonds_to_the_slab_Å": {"C1–Mo(s)": [2.17, 2.28, 2.31], "C3–Mo(s)": [2.17, 2.32, 2.33]}, "own_bonds_Å": {"C1–H2": 1.11, "C1–C3": 1.43, "C3–C4": 1.52, "C4–H5": 1.1, "C4–H6": 1.1, "C4–H7": 1.1}, "bader_charge_e": -1.13, "bader_charges_e": {"C1": -0.66, "H2": 0.04, "C3": -0.55, "C4": 0.02, "H5": 0.01, "H6": -0.0, "H7": 0.01}, "work_function_eV": {"clean": 4.45, "with_it": 4.19}, "d_band_centre_of_the_bonded_atoms_when_clean_eV": -0.18, "largest_move_of_a_slab_atom_Å": 0.09, "wavenumbers_cm-1": "125 147 167 255 317 380 399 537 743 889 964 966 1109 1211 1335 1411 1412 2892 2898 2959 2976", "poses_and_their_eV_above_it_on_the_structures_mesh": [["C to 3 Mo (×2)", 0.0], ["C to 3 Mo (×2)", 0.03], ["C to 4 Mo; C to 3 Mo", 0.12], ["C to 4 Mo; C to 3 Mo", 0.16], ["C to 3 Mo; C to 4 Mo; C to 1 Mo; H to 1 Mo", 0.31]], "structure_Å": "C1 0.00 0.00 1.26; H2 -0.33 0.31 2.27; C3 0.24 -1.39 1.08; C4 0.08 -2.37 2.23; H5 -0.97 -2.38 2.57; H6 0.35 -3.40 1.94; H7 0.73 -2.08 3.07; Mo(s) -1.11 -0.65 -0.66; Mo(s) -0.12 1.79 0.04; Mo(s) 1.92 -0.17 0.03; Mo(s) 0.92 -2.51 -0.66"}, "run_times": ["a search for a fragment's poses with the learned potential PET-MAD (73 atoms): 431 s on 16 vCPUs (Intel Xeon).", "relaxations with a learned potential, and not DFT (73 atoms): 16 s on one shared H100.", "rev-vdW-DF2 relaxation of a slab, 6 runs (66 to 73 atoms): 29 to 605 s each on 16 vCPUs (AMD EPYC, Intel Xeon).", "rev-vdW-DF2 single point on a slab, with a search for lower electronic states, 3 runs (66 to 73 atoms): 16 to 300 s each on 16 vCPUs (AMD EPYC).", "r²SCAN+rVV10 single point on a slab, with a search for lower electronic states, 2 runs (66 to 73 atoms): 117 to 311 s each on 16 vCPUs (AMD EPYC, Intel Xeon).", "optB88-vdW single point on a slab, with a search for lower electronic states, 2 runs (66 to 73 atoms): 36 to 80 s each on 16 vCPUs (AMD EPYC, Intel Xeon).", "RPBE single point on a slab, with a search for lower electronic states, 2 runs (66 to 73 atoms): 34 to 95 s each on 16 vCPUs (AMD EPYC, Intel Xeon).", "rev-vdW-DF2 force constants of an adsorbate by finite differences in the DFT code, 2 runs (73 atoms): 327 to 598 s each on 16 vCPUs (AMD EPYC, Intel Xeon)."]}